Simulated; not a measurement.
{"formula": "C16H12Cl2CoN8", "space_group": "P-1", "property": "band gap", "method": {"name": "HSE06, without phonons or spin–orbit coupling", "program": "dft", "known_error": "In our tests on 44 magnetic insulators of 3d metals, HSE06 missed the measured gap, mostly an edge of absorption, by 0.7 eV on average, and was usually too wide."}, "notes": ["The least direct gap is taken within one spin.", "Excitations within a partly filled d shell can absorb light far below this gap.", "Coordinates of k are in the reciprocal axes of the conventional cell.", "The remaining notes are on the crystal's structure and ground state.", "r²SCAN+rVV10 can choose the wrong magnetic order, or give one to a crystal that really has none."], "caution": "The crystal's structure or ground state is in some doubt; see the notes after the results.", "structure": {"cell": {"a": 7.186, "b": 7.44, "c": 8.732, "alpha": 104.83, "beta": 94.56, "gamma": 105.59}, "sites": [["Co", "1a", 0, 0, 0], ["C", "2i", 0.1248, 0.1535, 0.3634], ["C", "2i", 0.2202, 0.6813, 0.9176], ["C", "2i", 0.2361, 0.3801, 0.9247], ["C", "2i", 0.2456, 0.2225, 0.5104], ["C", "2i", 0.3829, 0.132, 0.2291], ["C", "2i", 0.4271, 0.6723, 0.3229], ["C", "2i", 0.4461, 0.2482, 0.5158], ["C", "2i", 0.4854, 0.7992, 0.629], ["N", "2i", 0.1569, 0.8095, 0.913], ["N", "2i", 0.1855, 0.2169, 0.9242], ["N", "2i", 0.1915, 0.1092, 0.2242], ["N", "2i", 0.3132, 0.5561, 0.9205], ["H", "2i", -0.0314, 0.132, 0.3548], ["H", "2i", 0.1837, 0.2539, 0.6196], ["H", "2i", 0.3316, 0.7825, 0.6329], ["H", "2i", 0.4312, 0.0943, 0.1139], ["H", "2i", 0.4227, 0.5216, 0.268], ["H", "2i", 0.4844, 0.757, 0.2427], ["Cl", "2i", 0.1786, 0.6721, 0.3265]], "relaxed_in": "r²SCAN+rVV10", "starting_structure": "a measured one from the Crystallography Open Database"}, "values": {"band_gap_eV": 3.62, "gap_type": "indirect, but nearly direct", "valence_top_at": "zone-boundary point k = (0, 0, 0.5)", "conduction_bottom_at": "zone-boundary point k = (0.5, 0, −0.5)", "least_direct_gap_eV": 3.64, "least_direct_gap_at": "Γ"}, "ground_state": {"method": "r²SCAN+rVV10", "program": "dft", "energy_above_hull_meV_per_atom": 307, "band_gap_eV": 1.34, "magnetic_order": "ferromagnetic", "kind_of_order_is_decided_in_this_method": false}, "notes_on_the_results": {"notes": ["Both edges belong to the minority spin.", "The remaining notes are on the crystal's structure and ground state.", "Its volume ends 6% smaller than in the measured structure from which it began. The calculation leaves out thermal and zero-point expansion.", "The magnetic order is undecided, since the lowest states are too close to rank with confidence. The spins lie 7.2 Å or more apart and hardly couple, so they would be paramagnetic at all but the lowest temperatures."]}, "run_times": {"this_property": ["HSE06 single point with band energies (39 atoms, 18 k-points, bands at 6 k-points, spin-polarised): 94 s on 16 vCPUs (AMD EPYC)."]}}